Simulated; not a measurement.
{"formula": "CsCuPSe3", "space_group": "P2_1/c", "property": "electric field gradients and quadrupole couplings", "method": {"name": "r²SCAN+rVV10", "program": "dft", "known_error": "In our tests on 74 crystals, 83 quadrupole couplings of various elements lay typically 10% from the measured ones, and within 25% four times in five, though small ones can be far off."}, "notes": ["The gradients are for atoms at rest. Vzz is the tensor's principal value of largest size. A coupling is the size of eQVzz/h, for the isotope's tabulated quadrupole moment Q (Stone, IAEA, INDC(NDS)-0833, 2021). A site's number counts its element's sites in the structure's order.", "The remaining notes are on the crystal's structure and ground state.", "r²SCAN+rVV10 puts Cu's and Ag's filled d levels too high, so such a compound's gap is typically 0.6 to 1.1 eV too narrow, and can close."], "caution": "Some of these results are doubtful; see the notes after them.", "structure": {"cell": {"a": 9.89, "b": 13.044, "c": 10.588, "beta": 102.39}, "sites": [["Cs", "4e", 0.1152, 0.1782, 0.1208], ["Cs", "4e", 0.3679, 0.6558, 0.8413], ["Cu", "4e", 0.0447, 0.0496, 0.4052], ["Cu", "4e", 0.4759, 0.5982, 0.4647], ["P", "4e", 0.2173, 0.0381, 0.8335], ["P", "4e", 0.2855, 0.5416, 0.1661], ["Se", "4e", 0.0012, 0.0807, 0.7561], ["Se", "4e", 0.1387, 0.6687, 0.1118], ["Se", "4e", 0.2457, 0.5761, 0.4891], ["Se", "4e", 0.2762, 0.076, 0.5151], ["Se", "4e", 0.348, 0.1757, 0.8783], ["Se", "4e", 0.498, 0.5921, 0.2451]], "relaxed_in": "r²SCAN+rVV10", "starting_structure": "a calculated one from the Materials Project"}, "values": {"sites": {"Cs1": {"Vzz_1e21_V_per_m2": 4.27, "asymmetry": 0.69, "isotope": "133Cs", "quadrupole_coupling_size_MHz": 0.354, "highest_NQR_line_MHz": 0.072}, "Cs2": {"Vzz_1e21_V_per_m2": -4.91, "asymmetry": 0.95, "isotope": "133Cs", "quadrupole_coupling_size_MHz": 0.407, "highest_NQR_line_MHz": 0.079}, "Cu1": {"Vzz_1e21_V_per_m2": 9.31, "asymmetry": 0.01, "Vzz_axis": "at 80° to its shortest bond (to Se)", "isotope": "63Cu", "quadrupole_coupling_size_MHz": 49.6, "highest_NQR_line_MHz": 24.8}, "Cu2": {"Vzz_1e21_V_per_m2": 9.34, "asymmetry": 0.04, "Vzz_axis": "at 80° to its shortest bond (to Se)", "isotope": "63Cu", "quadrupole_coupling_size_MHz": 49.7, "highest_NQR_line_MHz": 24.8}, "P1": {"Vzz_1e21_V_per_m2": -0.7, "asymmetry": 0.54}, "P2": {"Vzz_1e21_V_per_m2": -0.58, "asymmetry": 0.44}, "Se1": {"Vzz_1e21_V_per_m2": 43.1, "asymmetry": 0.41}, "Se2": {"Vzz_1e21_V_per_m2": 43.0, "asymmetry": 0.43}, "Se3": {"Vzz_1e21_V_per_m2": 43.3, "asymmetry": 0.41}, "Se4": {"Vzz_1e21_V_per_m2": 45.6, "asymmetry": 0.28}, "Se5": {"Vzz_1e21_V_per_m2": 45.1, "asymmetry": 0.27}, "Se6": {"Vzz_1e21_V_per_m2": 43.9, "asymmetry": 0.4}}}, "ground_state": {"method": "r²SCAN+rVV10", "program": "dft", "energy_above_hull_meV_per_atom": 0, "magnetic_order": "none"}, "notes_on_the_results": {"notes": ["By Löwdin's projections, Cu1's d orbitals hold 9.81 electrons, and dxy + dx²−y² − (dxz + dyz)/2 − dz² is −0.03, with z along the axis of Vzz; Cu2's d orbitals hold 9.81 electrons, and dxy + dx²−y² − (dxz + dyz)/2 − dz² is −0.02, with z along the axis of Vzz. These counts move charge from anions to cations, so they compare only between sites with like neighbours, and to about 0.03 electron. A positive imbalance makes Vzz more positive, but uneven p orbitals, which aren't counted, often outweigh it.", "Where the asymmetry is near 1, Vzz's sign and axis say little."]}, "run_times": {"this_property": ["r²SCAN+rVV10 single point with electric field gradients (48 atoms, 36 k-points): 1.8 min on 16 vCPUs (Intel Xeon).", "r²SCAN+rVV10 single point (48 atoms, 36 k-points): 1.8 min on 16 vCPUs (Intel Xeon).", "Together these used 59 vCPU-minutes."]}}